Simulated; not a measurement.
{"formula": "C17H17ClN2O3", "space_group": "P-1", "property": "point defect", "of": {"defect": "C vacancy", "site": ["C", "2i", 0.0124, 0.4633, 0.2704]}, "method": {"name": "r²SCAN+rVV10 supercell at one k-point, searched from several starting structures in PBEsol, corrected for its size, and set against HSE06's band edges", "program": "VASP 6.6.1, with our DFT code for the band edges and the permittivity, and pydefect 0.10.1 for the correction"}, "notes": ["Only the nearest neighbours are listed, so longer bonds may be left out.", "The remaining notes are on the crystal's structure and ground state.", "In a crystal of molecules, the gap in r²SCAN+rVV10 was typically 35 to 45% narrower than by G₀W₀ in our tests."], "caution": "Some of these results are doubtful; see the notes after them.", "values": {"stable_charges": null, "transition_levels": null, "formation_energy_with_fermi_level_at_valence_band_top_eV": null, "formation_energy_with_fermi_level_in_mid_gap_eV": null}, "structure": {"cell": {"a": 8.297, "b": 9.509, "c": 11.107, "alpha": 112.41, "beta": 97.36, "gamma": 106.4}, "sites": [["C", "2i", 0.0124, 0.4633, 0.2704], ["C", "2i", 0.1009, 0.9589, 0.3169], ["C", "2i", 0.0781, 0.1029, 0.6707], ["C", "2i", 0.1038, 0.5289, 0.8399], ["C", "2i", 0.1259, 0.2681, 0.6715], ["C", "2i", 0.1493, 0.6498, 0.9719], ["C", "2i", 0.1649, 0.3999, 0.8151], ["C", "2i", 0.1788, 0.8751, 0.6742], ["C", "2i", 0.1951, 0.0293, 0.665], ["C", "2i", 0.2527, 0.6448, 0.0776], ["C", "2i", 0.3127, 0.2299, 0.1803], ["C", "2i", 0.3006, 0.1063, 0.235], ["C", "2i", 0.2668, 0.3942, 0.922], ["C", "2i", 0.2786, 0.2976, 0.611], ["C", "2i", 0.311, 0.5158, 0.0527], ["C", "2i", 0.307, 0.4174, 0.5648], ["C", "2i", 0.3934, 0.2189, 0.6141], ["H", "2i", 0.0132, 0.2681, 0.6091], ["H", "2i", 0.0404, 0.3517, 0.2312], ["H", "2i", 0.0449, 0.533, 0.6456], ["H", "2i", 0.045, 0.8035, 0.661], ["H", "2i", 0.1001, 0.7486, 0.9914], ["H", "2i", 0.1368, 0.5654, 0.3114], ["H", "2i", 0.2083, 0.1826, 0.0887], ["H", "2i", 0.2378, 0.8042, 0.604], ["H", "2i", 0.3079, 0.3419, 0.2556], ["H", "2i", 0.2855, 0.7403, 0.179], ["H", "2i", 0.3148, 0.9961, 0.1647], ["H", "2i", 0.3139, 0.2943, 0.9033], ["H", "2i", 0.3976, 0.155, 0.3307], ["H", "2i", 0.4372, 0.2593, 0.155], ["H", "2i", 0.3915, 0.5101, 0.1343], ["H", "2i", 0.3867, 0.8263, 0.4136], ["H", "2i", 0.4094, 0.666, 0.4484], ["O", "2i", 0.1271, 0.0579, 0.2573], ["O", "2i", 0.2137, 0.9141, 0.3545], ["O", "2i", 0.3586, 0.0965, 0.6526], ["N", "2i", 0.3212, 0.5173, 0.5265], ["N", "2i", 0.4555, 0.755, 0.4183], ["Cl", "2i", 0.3004, 0.9232, 0.8412]], "relaxed_in": "r²SCAN+rVV10", "starting_structure": "a measured one from the Crystallography Open Database"}, "ground_state": {"method": "r²SCAN+rVV10", "program": "our DFT code", "energy_above_hull_meV_per_atom": 246, "magnetic_order": "none"}, "notes_on_the_results": {"notes": ["Charges from +2 to −4 were calculated, in a supercell of 160 atoms whose images lie 10.7 Å apart. There, at one mean-value k-point, away from Γ, VASP relaxed 21 defect structures with PBEsol, and then, with r²SCAN+rVV10, the best at each charge that the defect held. A relaxation stops, often at its first step in the second functional, once it is predicted to gain under 4 meV more in the first or 8 meV in the second, and that gain is counted. One that runs out of steps may have up to 50 meV left. The size correction (after Kumagai and Oba) uses a static permittivity of 3.1 to 3.6 by axis. Of two sites it is on the one that is lowest at a charge of 0, by 0.54 eV in PBEsol. Its other charges were started only there, and on another site its levels may differ. Of the 17 sites that C has, only three were calculated.", "The band edges are HSE06's, by our DFT code, 3.5 eV apart. Aligned by the mean electrostatic potential, HSE06's valence-band top lies 0.40 eV below r²SCAN+rVV10's, and its conduction-band bottom 0.44 eV above r²SCAN+rVV10's, whose gap is 2.64 eV with the supercell's settings. Unless it is said below, a deep level stays put while those edges move, so its depth changes by that edge's shift.", "The defect's levels aren't settled, since at a charge of −4 the whole cell rearranged. Started from the same rearrangement, the perfect supercell gains nothing that matters in PBEsol, so the rearrangement is the defect's own, and reaches too far for this cell.", "The study goes on without counting those runs of the defect, so none of the numbers below is settled. That leaves no calculated state at a charge of −4, though one there may be stable. It may lie far lower, so any formation energy below may be far too high, and any charge beyond those that were calculated is a guess. As the Fermi level rises through the gap, the defect's charge goes from 0 to −1, then −2. (0/−1) lies 2.75 eV above the valence-band top and 0.73 eV below the conduction-band bottom. (−1/−2) lies 3.04 eV above the valence-band top and 0.44 eV below the conduction-band bottom.", "At a charge of 0, one H atom nearby moves 1.1 Å, and then has 1 C at 1.09 Å, while 3 other H atoms move 0.6 to 1.0 Å, and 4 atoms have between them formed 1 H–H bond of 0.75 Å and 1 C–H bond of 1.09 Å. At a charge of −1, with one unpaired electron and 73% of the atoms' spin on two C and one Cl, one H atom nearby moves 1.3 Å, and then has 1 H at 0.75 Å, while 2 other H atoms move 0.8 to 1.2 Å, and 4 atoms have between them formed 1 H–H bond of 0.75 Å and 1 C–H bond of 1.08 Å. At a charge of −2, one H atom nearby moves 1.3 Å, and then has 1 H at 0.75 Å, while 3 other H atoms move 0.7 to 1.2 Å, and 4 atoms have between them formed 1 H–H bond of 0.75 Å and 1 C–H bond of 1.08 Å.", "Formation energy, not settled: 0.96 eV with the Fermi level in mid-gap (0.96 eV at the valence-band top and −0.21 eV at the conduction-band bottom), with a chemical potential, counted from the element at 0 K, of 0.00 eV for C, in equilibrium with elemental C, solid CH₄ from the Materials Project, solid H₂O from the Materials Project and solid NH₃·H₂O. By these energies the crystal can't form from Cl₂, H₂, N₂ and O₂ at 1000 K and 1 bar (−1.20 eV for Cl, −0.71 eV for H, −1.03 eV for N and −1.10 eV for O), so, of the growths that its competing phases allow, the one that needs the least of those gases is taken, whether or not it is the best. Where the energy is below zero, the defect would form until it had moved the Fermi level. These energies put the crystal 246 meV per atom above its competing phases of other formulas, so it is taken as level with them, which narrows the chemical potentials' range or fixes them.", "At a charge of −1 the defect can capture a hole from the valence-band top, which frees 2.75 eV. Its luminescence isn't settled, since with the atoms held the charge of 0 didn't stay on the defect, so these numbers are only for information. The atoms then move, by 6.1 amu^½ Å in mass-weighted distance, and give 1.64 eV to phonons, so the emission peaks at 1.10 eV. Of that relaxation, 0.06 eV is the correction for the cell's size, mostly for the ions' polarisation beyond it. The motion and its forces are only those within the cell. By the forces that set off that motion, the phonons' mean energy is 41 meV, and so the Huang–Rhys factor is 40. That makes the band 0.61 eV wide at half its height in the cold, and 0.75 eV at 300 K. The two states' parabolas cross 0.18 eV up, which is the classical barrier to capture without light. Any error in HSE06's gap passes into these energies.", "At a charge of −4 at least one starting structure didn't settle, or rearranged the whole cell, and is left out. It didn't settle on every site, so a lower one may have been missed.", "These further numbers aren't settled. A state at a charge of −4 isn't counted, since the whole cell rearranged. If it is counted, then by r²SCAN+rVV10's own states, at 0, −1, −2, −3 and −4, the uncounted state at a charge of −4 misses being stable by 0.71 eV.", "The remaining notes are on the crystal's structure and ground state.", "The crystal's relaxation moved far from the starting structure.", "Its volume ends 8% smaller than in the measured structure from which it began. The calculation leaves out thermal and zero-point expansion."], "on_the_method": {"known_error": "This sort of defect wasn't checked systematically, but donors' levels deeper than 0.1 eV were 0.4 eV from measured ones on average, and anion vacancies' 0.6 eV; formation energies were 0.5 eV off for Schottky and Frenkel pairs, nearly all in halides, and a like calculation of neutral oxygen vacancies was 0.8 eV off."}}, "run_times": {"this_property": ["Our DFT code, r²SCAN single point, 2 runs (80 atoms): 20 s (60 k-points) and 29 s (12 k-points) on 16 vCPUs.", "Our DFT code, r²SCAN single point with band energies, 3 runs (80 atoms): from 35 s (12 k-points, bands at 81 k-points) to 62 s (12 k-points, bands at 70 k-points) on 16 vCPUs, summing to 2.5 min.", "Our DFT code, HSE06 single point with band energies (80 atoms, 12 k-points, bands at 4 k-points): 6.3 min on 32 vCPUs (Intel Xeon).", "Our DFT code, r²SCAN DFPT Γ-point phonons, permittivity and Born charges with their ground state (80 atoms, 36 k-points, further k-points of its own for the field's response): 36 min on 16 vCPUs (Intel Xeon).", "pydefect, finite-size charge corrections, 24 runs: 2 to 4 s each on 4 vCPUs, summing to 57 s.", "Its runs, timed or not, include those on the perfect crystal, and any on an element, but not those behind its hull of competing phases."]}}